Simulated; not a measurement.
{"property": "capture of carriers at a defect's level", "host": "monoclinic HfO₂", "formula": "HfO2", "space_group": "P2_1/c", "defect": "W on a site of Hf", "symbol": "W_Hf", "level": "(+2/+1)", "series": ["Capture at the levels of W_Hf in monoclinic HfO₂", "Capture at the (+2/+1) level of W_Hf in monoclinic HfO₂, alone and with a neighbouring defect", "Capture at the (+2/+1) level of defects on a site of Hf in monoclinic HfO₂", "Capture at the (+2/+1) level of W on a cation's site, in several hosts"], "method": "Every value is calculated by DFT, and not measured, in our plane-wave PAW DFT code. Each is under its method's name: the screened hybrid HSE06; DD-r²SCAN, which is r²SCAN with a share of 1/ε∞ = 0.22 of unscreened exact exchange; the middle-range hybrid HISS; or plain r²SCAN, whose gap is too narrow. The cell has 144 sites, on r²SCAN's lattice, with one mean-value k-point and smooth cutoffs centred on 510 eV (HSE06 and HISS) and 540 eV (DD-r²SCAN and r²SCAN). Each charge's start came from a search of many sites, shapes and spins in r²SCAN and HSE06, on an earlier build. HSE06 relaxed those starts. To find two states that a downhill path joins, one charge's structure is then given the other charge and relaxed. Each method relaxed both states at those spins, and followed each along the line through the minima, with closed shells kept unpolarised. Lower electronic states were searched for at both minima's structures, and not at the other points. The points take a looser SCF tolerance than the default, which moved a test's energy by under 0.2 meV. Where the carrier leaves its orbital on the defect, the difference of the two curves is extended as a straight line. Levels have Kumagai and Oba's correction (Phys. Rev. B 89, 195205), and count from that method's own band edges. The ions beyond the cell are added, as a second vibration that a point charge displaces, to the relaxation energies, Huang–Rhys factors, light, barriers and cross-sections. Cross-sections follow Alkauskas, Yan and Van de Walle (Phys. Rev. B 90, 075202), on each method's anharmonic curves. All take HSE06's electron–phonon coupling with the bands within 26 meV of the edge, uncorrected for the cell's charge, and a point charge's Sommerfeld factor at HSE06's harmonic mean mass. That analysis is by our own code. There is no spin–orbit coupling, dispersion term, vibrational entropy or narrowing of the gap by vibrations.", "lab_check": {"result": "This kind missed most of the marks that were set before it was compared with measurements. Only its levels passed. The figures are HSE06's, mostly for Si, Ge and GaN, and no gate oxide or silicon nitride was checked.", "levels": "Passed in HSE06 and DD-r²SCAN, and missed in the other two. 55 of 57 were found, and missed by 0.13 eV on average (10% of the gap), and by up to 0.67. DD-r²SCAN's missed by 0.13, HISS's by 0.18 and r²SCAN's by 0.28. Differences within a host missed by 0.14 eV, which is 90% of their mean size, though those over 0.2 eV had the right sign in 93% of pairs. The only three in oxides (Ga₂O₃ and ZnO) were all about 0.4 eV too shallow (34 to 71% of their depth). HSE06's gaps of GaN and AlN are 8% too narrow, and the other hybrids' 5 to 16% too wide. Oxides' gaps may be further off.", "relaxation_energies": "Missed. 20 were too large by 0.17 eV on average (53% of the measured mean), as an offset and not a factor, and the other hybrids' were larger still. In GaN about 0.07 eV of that comes from how the measured ones are defined. Changes within a host were good to 28%, and those over 0.1 eV had the right sign in 96% of pairs. Ten phonon energies were 37% too low, largely as they leave out the ions beyond the cell.", "light": "Missed. All 16 energies were too low, by 0.45 eV on average (17%; DD-r²SCAN's missed by 12% and HISS's by 11%) and by up to 1.3 in ZnO, though changes over 0.2 eV within a host all had the right sign. Ten widths in GaN were within 11% on average, but their order was unreliable.", "cross_sections": "Missed badly. 30 of 44 got a value. The 16 that release under three times their relaxation energy were off by a median factor of 10, and by up to 10⁵. The other 14 were off by a median factor of about 6,000, and by up to 10¹⁰ or more, nearly all too low, as were all 7 at attractive centres.", "barriers": "Missed. The cross-sections' own had a value for only 11, which missed by 0.02 eV on average, or as much as their size. Of the 16 classical barriers on the curves, 8 were under 0.1 eV, and the rest were 0.12 to 2.3 eV. So a high barrier or a small cross-section here doesn't show that the real capture is slow."}, "known_error": "A random sample, of 69 levels of 25 defects, was repeated in HSE06 in a cell about twice as large, at one k-point. In gaps over 2 eV the levels moved by 0.3% of the gap on average, the relaxation energies by 1.5% of their mean and the barriers by 5% of theirs. In narrower gaps those were 1.3%, 7% and 27%, the last mostly in a few cases. Cross-sections typically moved under twofold, but at worst by over 10⁵ (in Ge). By the later, fuller set of those repeats, about one in nine distances between the minima, and one in seven Huang–Rhys factors, moved by 10% or more. Searching 26 crossings in all coordinates changed their barriers by about 20% of their mean, and lowered 5 by over 0.1 eV. In a small cell, VASP's HSE06 repeated 172 sums of the two relaxation energies to 0.3% of their mean in the wider gaps, and to 0.5% in the narrower. In one more it ended in another electronic state, and was 55% higher. A barrier that rests on an extended curve is rough. Searching 61 defects again, with three times the random moves, found a lower state at 7 of their 183 stable charges (4%).", "definitions": "Q is the mass-weighted distance along the straight line from the higher charge's minimum (x = 0) to the lower's (x = 1). A charge's relaxation energy is its energy at the other's structure above its own minimum. Its phonon energy is from the cell's curvature along Q about that minimum, and its Huang–Rhys factor counts the phonons in its relaxation. A barrier on the curves is the least classical energy at which the two states meet, with the carrier at its band's edge. Tunnelling or a crossing off the line can make a real activation energy far lower, and a repulsive centre's field adds to it. Marcus's is (released − λ)²/4λ, for the mean relaxation energy λ, where the two are within twofold. A capture is inverted if it releases more than the final charge's relaxation energy. Light's energies are vertical ones, between the level and that band's edge. They're given where they lie in the gap and both charges keep the carrier on the defect, and don't show that it glows. A width is at half height, for a Gaussian. It takes one vibration along the line for all those in the cell, and so is narrower than they would give wherever soft and stiff ones both take part. A cross-section is for direct capture by many phonons alone, into one final structure, and is the coefficient over √(3kT/m), with the density-of-states mass. It leaves out capture through excited or hydrogen-like states, other vibrations, Auger capture and light, so a real one can be far larger. The carrier is taken to be in its band, though many oxides trap holes by themselves. A host's atom between the sites, with an empty site beside it, has sometimes just swung aside by about 1 Å, with its bonds whole. A small v is a vacancy.", "notes_with_values_in_HSE06_unless_they_name_another_method": ["In this host HSE06 traps a hole with no defect, about 0.11 eV from its band's edge. So a defect binds one only by as much as its level is deeper than that."], "band_gap_eV": {"HSE06": 5.72, "DD-r²SCAN": 6.58, "HISS": 6.58, "r²SCAN": 4.59}, "level_above_valence_band_eV": {"HSE06": 2.8, "DD-r²SCAN": 3.12, "HISS": 3.12, "r²SCAN": 2.21}, "distance_between_the_minima_u½Å": {"HSE06": 1.59, "DD-r²SCAN": 1.62, "HISS": 1.59, "r²SCAN": 1.53}, "longest_move_of_an_atom_Å": {"HSE06": 0.11, "DD-r²SCAN": 0.12, "HISS": 0.12, "r²SCAN": 0.11}, "part_of_each_relaxation_energy_from_ions_beyond_the_cell_eV": 0.28, "states": [{"charge": 2, "net_spin_μB": 0, "structure_in_HSE06": "One W lies on a 7-fold site of Hf, with 7 O at 1.85 to 2.19 Å.", "relaxation_energy_eV": {"HSE06": 0.9, "DD-r²SCAN": 0.94, "HISS": 0.98, "r²SCAN": 0.83}, "phonon_energy_meV": {"HSE06": 46, "DD-r²SCAN": 47, "HISS": 49, "r²SCAN": 45}, "Huang_Rhys_factor": {"HSE06": 17.0, "DD-r²SCAN": 17.0, "HISS": 18.0, "r²SCAN": 15.0}}, {"charge": 1, "net_spin_μB": 1, "structure_in_HSE06": "One W lies on a 7-fold site of Hf, with 7 O at 1.91 to 2.21 Å.", "relaxation_energy_eV": {"HSE06": 0.94, "DD-r²SCAN": 0.98, "HISS": 1.02, "r²SCAN": 0.86}, "phonon_energy_meV": {"HSE06": 46, "DD-r²SCAN": 47, "HISS": 49, "r²SCAN": 45}, "Huang_Rhys_factor": {"HSE06": 18.0, "DD-r²SCAN": 18.0, "HISS": 19.0, "r²SCAN": 16.0}}], "electron_capture": {"reaction": "W_Hf(+2) + e⁻ → W_Hf(+1)", "centre": "attractive", "energy_released_eV": {"HSE06": 2.92, "DD-r²SCAN": 3.46, "HISS": 3.45, "r²SCAN": 2.38}, "barrier_rests_on_an_extended_curve_in": "HSE06", "Marcus's_barrier_eV": {"HSE06": 1.09, "DD-r²SCAN": 1.62, "HISS": 1.51, "r²SCAN": 0.69}, "emitted_light_eV": {"HSE06": 1.98, "DD-r²SCAN": 2.47, "HISS": 2.43, "r²SCAN": 1.52}, "its_width_at_0_K_eV": {"HSE06": 0.55, "DD-r²SCAN": 0.57, "HISS": 0.58, "r²SCAN": 0.53}, "absorbed_light_that_frees_the_carrier_eV": {"HSE06": 3.82, "DD-r²SCAN": 4.39, "HISS": 4.43, "r²SCAN": 3.21}, "doubts_on_the_cross_section": "In HSE06 the capture releases over three times its relaxation energy, where one vibration gives far too little, and other routes usually take over. An attractive centre often captures much faster through its hydrogen-like states.", "direct_multiphonon_cross_section_at_300_K_cm²": {"HSE06": 4.6e-22, "DD-r²SCAN": "under 1e-24", "HISS": 1.1e-24, "r²SCAN": 2.3e-19}, "in_HSE06": {"coupling_eV_per_u½Å": 0.023, "coupling_taken_at": "W_Hf(+1)", "Sommerfeld_factor_at_300_K": 21.0, "coefficient_at_300_K_cm³_per_s": 4.3e-15, "cross_section_cm²": {"150 K": 1.1e-22, "450 K": 4.1e-21}, "its_activation_energy_near_300_K_eV": 0.11}}, "hole_capture": {"reaction": "W_Hf(+1) + h⁺ → W_Hf(+2)", "centre": "repulsive", "energy_released_eV": {"HSE06": 2.8, "DD-r²SCAN": 3.12, "HISS": 3.12, "r²SCAN": 2.21}, "Marcus's_barrier_eV": {"HSE06": 0.96, "DD-r²SCAN": 1.22, "HISS": 1.13, "r²SCAN": 0.55}, "emitted_light_eV": {"HSE06": 1.9, "DD-r²SCAN": 2.19, "HISS": 2.15, "r²SCAN": 1.38}, "its_width_at_0_K_eV": {"HSE06": 0.53, "DD-r²SCAN": 0.54, "HISS": 0.55, "r²SCAN": 0.51}, "absorbed_light_that_frees_the_carrier_eV": {"HSE06": 3.74, "DD-r²SCAN": 4.11, "HISS": 4.14, "r²SCAN": 3.07}, "doubts_on_the_cross_section": "In HSE06 the capture releases over three times its relaxation energy, where one vibration gives far too little, and other routes usually take over. The coupling along the line is very weak, as it is where symmetry forbids it, so other vibrations, or a band just past the edge, may carry the capture.", "direct_multiphonon_cross_section_at_300_K_cm²": {"HSE06": "under 1e-24", "DD-r²SCAN": "under 1e-24", "HISS": "under 1e-24", "r²SCAN": "under 1e-24"}, "in_HSE06": {"coupling_eV_per_u½Å": 0.0008, "coupling_taken_at": "W_Hf(+2)", "Sommerfeld_factor_at_300_K": 0.0014}}, "agreement_between_methods": {"the_level_lies": {"in the gap's lower half": "HSE06, DD-r²SCAN, HISS and r²SCAN"}, "the_lower_barrier_on_the_curves_is": {"the electron's": "HSE06", "the hole's": "DD-r²SCAN and HISS", "neither, within 0.05 eV or both too high": "r²SCAN"}, "the_electron's_capture_is": {"inverted": "HSE06, DD-r²SCAN, HISS and r²SCAN"}, "the_hole's_capture_is": {"inverted": "HSE06, DD-r²SCAN, HISS and r²SCAN"}, "range_of_λ_among_the_hybrids_as_percent_of_its_mean": 8}, "atoms_in_HSE06": {"orbital_that_takes_the_carrier": "By Löwdin's projections at x = 0.5 and one k-point, which can make like atoms differ, it has 68% on W1 (mostly d), and 1% on the half of the atoms that is furthest from the defect.", "bonds_and_near_distances_that_change_most_Å_from_+2_to_+1": ["O3–Hf3 2.414 → 2.280", "O3–W1 1.955 → 2.083", "Hf2–O2 2.208 → 2.117", "Hf1–O1 2.269 → 2.190", "O2–W1 1.883 → 1.947", "O1–W1 1.853 → 1.914"], "columns": "atom | place at x = 0, in Å from the defect's middle | move to x = 1, in Å | moments at x = 0 and 1, in μB | Bader charges likewise", "nearest_atoms": ["W1 | 0.00 0.00 0.00 | 0.01 -0.01 0.03 | 0.00 0.77 | 3.24 2.88", "O1 | 1.10 -1.35 -0.64 | 0.00 -0.06 -0.04 | 0.00 0.02 | -1.21 -1.26", "O2 | 1.54 1.06 0.25 | 0.03 0.07 0.02 | 0.00 0.03 | -1.23 -1.28", "O3 | -0.60 1.37 -1.26 | 0.01 0.09 -0.07 | 0.00 0.03 | -1.30 -1.35", "O5 | 0.67 -0.57 1.81 | 0.03 -0.03 0.01 | 0.00 0.02 | -1.28 -1.30", "O7 | -1.03 1.51 1.20 | -0.02 0.02 0.00 | 0.00 0.01 | -1.37 -1.38", "Hf1 | 0.40 -2.15 -2.64 | 0.01 0.02 0.02 | 0.00 0.01 | 2.78 2.77", "Hf2 | 2.89 2.65 -0.46 | -0.02 -0.02 0.01 | 0.00 0.01 | 2.79 2.78", "Hf3 | 0.45 3.08 -2.61 | -0.02 -0.02 0.01 | 0.00 0.01 | 2.77 2.77"]}, "curves_in_HSE06": {"columns": "x | Q in u½Å | the cell's energy in eV above its own minimum, of W_Hf(+2) | of W_Hf(+1). Brackets mark a point that the curve leaves out, as one charge's electrons are changing their state there or before it, and a dash one that wasn't obtained.", "points": ["-1.87 | -2.97 | 2.622 | (5.245)", "-1.40 | -2.23 | 1.417 | (3.915)", "-0.94 | -1.49 | 0.613 | 2.537", "-0.47 | -0.74 | 0.147 | 1.432", "0.00 | 0.00 | 0.000 | 0.654", "0.25 | 0.40 | 0.040 | 0.365", "0.50 | 0.79 | 0.158 | 0.161", "0.75 | 1.19 | 0.351 | 0.040", "1.00 | 1.59 | 0.617 | 0.000", "1.47 | 2.33 | 1.303 | 0.138", "1.98 | 3.13 | 2.324 | 0.599", "2.49 | 3.95 | 3.655 | 1.401", "3.03 | 4.81 | 5.356 | 2.605"]}, "host_crystal": {"primitive_cell_Å": ["5.1136 0.0000 -0.0068", "0.0000 5.1816 0.0000", "-0.8647 0.0000 5.2237"], "supercell_matrix": [[-1, 2, -1], [1, 2, 1], [2, -1, -1]], "nearest_image_Å": 12.4, "means_over_directions_in_r²SCAN": {"optical_permittivity": 4.55, "static_permittivity": 17.6, "mean_longitudinal_optical_phonon_meV": 83}, "masses_of_one_band_and_valley_in_HSE06": {"electron": {"density_of_states": 1.6, "harmonic_mean": 1.3}, "hole": {"density_of_states": 3.1, "harmonic_mean": 2.7}}}, "run_times": ["HSE06 relaxation and search for lower electronic states in our DFT code, 3 runs (144 atoms): 38 to 54 s each on one H200.", "HSE06 in our DFT code: both charges' relaxations, the points of both curves, and the searches for lower electronic states (144 atoms): 276 s on one H200.", "HSE06 relaxation of the perfect supercell, and band edges in the primitive cell, in our DFT code (144 atoms): 19 s on one H200.", "HSE06 electron–phonon couplings with the band edges in our DFT code (144 atoms): 169 s on one H200.", "DD-r²SCAN in our DFT code: both charges' relaxations, the points of both curves, and the searches for lower electronic states (144 atoms): 311 s on one H200.", "DD-r²SCAN relaxation of the perfect supercell, and band edges in the primitive cell, in our DFT code (144 atoms): 17 s on one H200.", "HISS in our DFT code: both charges' relaxations, the points of both curves, and the searches for lower electronic states (144 atoms): 333 s on one H200.", "HISS relaxation of the perfect supercell, and band edges in the primitive cell, in our DFT code (144 atoms): 49 s on one H200.", "r²SCAN in our DFT code: both charges' relaxations, the points of both curves, and the searches for lower electronic states (144 atoms): 729 s on 32 vCPUs (AMD EPYC).", "r²SCAN relaxation of the perfect supercell, and band edges in the primitive cell, in our DFT code (144 atoms): 20 s on 32 vCPUs (AMD EPYC)."]}